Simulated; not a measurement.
{"formula": "Tb2ZrSe5", "space_group": "Pnma", "property": "band gap", "method": {"name": "HSE06, without phonons or spin–orbit coupling", "program": "our DFT code", "known_error": "In our tests on six semiconductors with 4f electrons in the core, HSE06's gap was narrower than the measured one, mostly an edge of absorption, by 0.35 eV on average and by up to 0.6."}, "notes": ["Real 4f levels can lie within the gap, and absorb light below it.", "The remaining notes are on the crystal's structure and ground state.", "Tb is calculated as trivalent, with its 4f electrons held in the core, so their moment and levels are left out. Its PAW file is pslibrary's, regenerated with an added f projector that was set by agreement with VASP."], "values": {"band_gap_eV": 1.54, "gap_type": "direct", "valence_top_at": "Γ", "conduction_bottom_at": "Γ", "least_direct_gap_eV": 1.54}, "structure": {"cell": {"a": 12.194, "b": 8.086, "c": 7.622}, "sites": [["Tb", "8d", 0.1798, 0.004, 0.0203], ["Zr", "4c", 0.4951, 0.25, 0.0792], ["Se", "4c", 0.2082, 0.25, 0.308], ["Se", "4c", 0.32, 0.25, 0.8291], ["Se", "4c", 0.4971, 0.25, 0.4497], ["Se", "8d", 0.0955, 0.0373, 0.66]], "relaxed_in": "r²SCAN", "starting_structure": "a calculated one from the Materials Project"}, "ground_state": {"method": "r²SCAN", "program": "our DFT code", "energy_above_hull_meV_per_atom": 24, "band_gap_eV": 1.18, "magnetic_order_without_4f_moments": "none"}, "run_times": {"this_property": ["Our DFT code, HSE06 single point with band energies (32 atoms, 18 k-points, bands at 3 k-points): 5.2 min on 32 vCPUs (AMD EPYC)."]}}